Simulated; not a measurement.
{"formula": "Na4LiVCl8", "space_group": "Cmmm", "property": "band gap", "method": {"name": "HSE06, without phonons or spin–orbit coupling", "program": "dft", "known_error": "In our tests on 44 magnetic insulators of 3d metals, HSE06 missed the measured gap, mostly an edge of absorption, by 0.7 eV on average, and was usually too wide."}, "notes": ["Excitations within a partly filled d shell can absorb light far below this gap.", "The remaining notes are on the crystal's structure and ground state.", "r²SCAN+U can choose the wrong magnetic order, or give one to a crystal that really has none."], "caution": "The crystal's structure or ground state is in some doubt; see the notes after the results.", "structure": {"cell": {"a": 7.882, "b": 11.053, "c": 7.697}, "sites": [["Na", "8m", 0.25, 0.25, 0.2434], ["Li", "2a", 0, 0, 0], ["V", "2d", 0, 0, 0.5], ["Cl", "4i", 0, 0.2247, 0], ["Cl", "4j", 0, 0.2226, 0.5], ["Cl", "8o", 0.2133, 0, 0.2796]], "relaxed_in": "r²SCAN+U (U = 1 eV on V)", "starting_structure": "a calculated one, made by putting other elements into a structure from the Materials Project or the Crystallography Open Database and relaxing it with the learned potential PET-OMat"}, "values": {"band_gap_eV": 3.06, "gap_type": "direct", "valence_top_at": "Γ", "conduction_bottom_at": "Γ", "least_direct_gap_eV": 3.06, "sizes_of_the_largest_moments_within_atomic_spheres_μB": {"V": 1.77}}, "ground_state": {"method": "r²SCAN+U", "program": "dft", "energy_above_hull_meV_per_atom": 3, "band_gap_eV": 1.67, "magnetic_order": "ferromagnetic", "kind_of_order_is_decided_in_this_method": false}, "notes_on_the_results": {"notes": ["Both edges belong to the majority spin.", "The remaining notes are on the crystal's structure and ground state.", "The magnetic order is undecided, since the lowest states are too close to rank with confidence.", "The gap depends on the order: in r²SCAN+U and on the same k-points, another state, with opposed spins and no net moment, has a gap that is 0.07 eV wider."]}, "run_times": {"this_property": ["HSE06 single point with band energies (14 atoms, 3×3×3 k-mesh, bands at 5 k-points, spin-polarised): 47 s on 16 vCPUs (Intel Xeon)."]}}